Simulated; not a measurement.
{"material": "Pbca HfO₂(011) on I4₁/amd Mo₂N(101), which rearranged", "what": "A dielectric film's permittivity, and the inverse capacitance of its ideal interface, calculated in r²SCAN+rVV10", "check_against_measurements": "The interface capacitance from this method failed its check against measurements, so it is only an ideal, abrupt interface's and shouldn't be taken for a real device's. On six measured capacitors it did worse than guessing, being about 60 m²/F too low for two of amorphous Al₂O₃, for which sapphire stood in, and from 7 too low to 9 too high for the others. The permittivities were far better than guessing, but also missed the bars that were set beforehand: the static one through a few crystals with soft modes, and the electronic one narrowly.", "cell": {"method": "Both lattices are from r²SCAN+rVV10 in VASP, and the electrode is strained to fit the film. This is the pair's smallest fit, whose faces needn't be those that would grow. The learned potential PET-MAD, with D3's dispersion, relaxed 96 placings and chose the endings and how the two lie. r²SCAN+rVV10 in our DFT code then relaxed the stack to 0.01 eV/Å, within any symmetry that it nearly had, and with the electrode's last 3 Å held where that potential left it. The DFT runs have no spin. It wasn't searched for unstable modes, and nothing tests whether the two would react.", "film": {"bulk_lattice_lengths_A": [5.037, 9.968, 5.214], "atoms": 120, "thickness_between_outer_atoms_A": 22.5, "plane_at_the_interface_before_relaxing": "2 O and 2 Hf"}, "electrode": {"bulk_lattice_lengths_A": [4.255, 4.255, 7.913], "atoms": 54, "thickness_between_outer_atoms_A": 10.4, "plane_at_the_interface_before_relaxing": "3 Mo", "strain_in_the_plane": "+2.3% and −3.5%"}, "shortest_distance_across": "2.05 Å, from the electrode's Mo to the film's O"}, "warnings": ["Some of these results are doubtful; see the notes after them."], "definitions": "The permittivity is along the film's normal. For a film of thickness t, 1/C per area is t/(ε ε₀) plus this one interface's inverse capacitance, and a capacitor's other interface adds its own. t counts from where the film would begin if all its atoms had the density of its middle, and each Å by which that plane is moved into the film adds 11.29/ε m²/F. A negative value only means that the film acts thinner than t. The added oxide thickness is the same quantity in Å of SiO₂. The electrode's imperfect screening is included. A small part of that, the Fermi level's rise within its bands, was worked out from its levels outside the program. Here t counts from 0.65 Å above the electrode's highest atom. Our DFT code's own output counts t from the input's dielectric_boundary, midway between the two sides, and lacks that small part, so it prints another value.", "with_relaxed_ions": {"method": "r²SCAN+rVV10, on 5×3 k-points with 0.15 eV of Gaussian smearing. A charged sheet over the film draws in 3×10¹² electrons per cm², and the values come from a straight line through the potential's change in the film. The ions relax in its field, at 0 K, with the film free along its normal and in shear but clamped in its plane. Constant forces cancel those that the first relaxation left.", "program": "Our DFT code (PAW, 500 eV)", "known_error": "The permittivity was a median of 4% from measurements at room temperature, on 39 crystals, but four of the five measured above 30 came out 18 to 110% too high. The inverse capacitance failed its check, and in trials on about 40 stacks a thicker film, a tighter relaxation or an electrode's finer k-mesh moved it by up to 0.8 m²/F, but for one that then fell into another structure.", "errors_from_the_lines_bend_and_any_leak_alone": {"permittivity": 0.2, "inverse_capacitance_m2_per_F": 0.06}, "static_permittivity": 20.0, "inverse_interface_capacitance_m2_per_F": 0.3, "added_oxide_thickness_A": 0.1}, "with_frozen_ions": {"method": "r²SCAN+rVV10, on 5×3 k-points with 0.15 eV of Gaussian smearing. A charged sheet over the film draws in 3×10¹² electrons per cm², and the values come from a straight line through the potential's change in the film. The ions are frozen.", "program": "Our DFT code (PAW, 500 eV)", "known_error": "The permittivity was 5% too high on average, against 36 measured crystals. This inverse capacitance wasn't compared with measurements. A k-mesh twice as fine moved it by up to 0.3 m²/F on ten electrodes. VASP repeated it within 0.5 on five of the six stacks that had a value in both codes.", "errors_from_the_lines_bend_and_any_leak_alone": {"permittivity": 0.0006, "inverse_capacitance_m2_per_F": 0.004}, "electronic_permittivity": 4.8, "inverse_interface_capacitance_m2_per_F": -0.3, "added_oxide_thickness_A": -0.1}, "bulk_crystal": {"method": "The dielectric response of the film's bulk crystal in r²SCAN+rVV10, along the film's normal, at 0 K and in a fixed cell", "program": "our DFT code", "known_error": "Against measurements, the electronic value was 5% too high on average (41 crystals). The static one was a median of 5% off (43), but up to 60% too high where a mode is soft, and over three times too high in rutile.", "pressure_at_this_lattice_GPa": 1.1, "static_permittivity": 19.6, "electronic_permittivity": 4.79}, "structure": {"about": "As relaxed above. The first 120 atoms are the film's.", "cell_in_the_plane_A": [[5.037, 0.0], [0.0, 11.249]], "symbols": "Hf O Hf O O O O O O Hf O Hf Hf O Hf O O O O O O Hf O Hf Hf O Hf O O O O O O Hf O Hf Hf O Hf O O O O O O Hf O Hf Hf O Hf O O O O O O Hf O Hf Hf O Hf O O O O O O Hf O Hf Hf O Hf O O O O O O Hf O Hf Hf O Hf O O O O O O Hf O Hf Hf O Hf O O O O O O Hf O Hf Hf O Hf O O O O O O Hf O Hf Mo N N Mo Mo Mo Mo N N Mo Mo Mo Mo N N Mo Mo Mo Mo N N Mo Mo Mo Mo N N Mo Mo Mo Mo N N Mo Mo Mo Mo N N Mo Mo Mo Mo N N Mo Mo Mo Mo N N Mo Mo Mo", "positions_A": "4.23 1.82 39.18; 0.47 3.07 39.96; 1.33 7.37 39.27; 2.35 8.96 39.83; 2.50 5.71 39.18; 0.04 5.70 39.07; 2.63 0.45 38.86; 0.07 0.00 39.03; 4.60 8.07 38.60; 3.63 9.88 38.57; 3.01 3.10 38.26; 1.23 4.19 38.48; 3.79 6.25 37.60; 2.01 7.48 37.43; 1.29 0.40 37.29; 0.30 2.24 37.48; -0.04 10.06 36.82; 2.50 9.98 36.80; 0.00 4.71 36.73; 2.49 4.85 36.55; 3.04 1.18 36.29; 3.68 3.13 36.24; 4.42 7.40 35.96; 1.16 8.55 35.89; 3.77 10.79 35.20; 0.59 0.59 35.21; 1.17 4.97 34.89; 1.82 6.90 34.77; 2.42 3.26 34.58; 4.95 3.17 34.50; 2.45 9.30 34.37; 4.96 9.22 34.23; 4.32 5.56 34.03; 3.71 7.50 33.97; 3.12 0.68 33.63; 1.22 1.70 33.64; 3.69 3.92 32.88; 1.80 4.96 32.87; 1.23 9.37 32.55; 0.60 0.06 32.49; -0.04 7.65 32.26; 2.48 7.60 32.15; -0.04 2.45 32.05; 2.47 2.40 31.93; 3.12 9.99 31.71; 3.74 0.68 31.63; 4.32 5.08 31.34; 1.18 6.13 31.32; 3.75 8.33 30.57; 0.60 9.38 30.55; 1.17 2.54 30.25; 1.80 4.48 30.17; 2.45 0.83 29.94; 4.97 0.77 29.84; 2.45 6.86 29.73; 4.97 6.80 29.62; 4.32 3.16 29.40; 3.69 5.09 29.32; 3.12 9.50 29.02; 1.23 10.55 29.00; 3.69 1.51 28.25; 1.80 2.55 28.23; 1.23 6.96 27.93; 0.60 8.89 27.86; -0.05 5.24 27.63; 2.47 5.18 27.52; -0.04 0.04 27.42; 2.47 11.22 27.31; 3.12 7.57 27.09; 3.75 9.51 27.01; 4.31 2.67 26.70; 1.17 3.71 26.68; 3.74 5.92 25.94; 0.60 6.97 25.92; 1.17 0.13 25.62; 1.80 2.06 25.53; 2.45 9.66 25.32; 4.97 9.61 25.22; 2.44 4.45 25.09; 4.96 4.39 24.99; 4.32 0.75 24.77; 3.69 2.68 24.68; 3.12 7.09 24.41; 1.23 8.13 24.38; 3.70 10.34 23.63; 1.80 0.13 23.60; 1.21 4.54 23.29; 0.60 6.47 23.24; -0.06 2.83 22.99; 2.46 2.77 22.87; -0.03 8.88 22.80; 2.48 8.81 22.68; 3.10 5.16 22.46; 3.75 7.09 22.39; 4.32 0.25 22.07; 1.16 1.29 22.05; 3.73 3.52 21.28; 0.56 4.55 21.25; 1.19 8.96 21.01; 1.80 10.90 20.88; 2.46 7.25 20.69; -0.05 7.23 20.66; 2.45 2.02 20.44; 4.95 1.96 20.35; 4.35 9.60 20.14; 3.70 0.26 20.03; 3.04 4.69 19.79; 1.21 5.75 19.73; 3.72 7.93 19.03; 1.79 8.93 18.96; 1.25 1.99 18.69; 0.48 3.94 18.43; -0.08 0.41 18.26; 2.51 0.29 18.26; 4.93 6.44 18.33; 2.43 6.51 18.06; 2.71 3.05 17.72; 3.72 4.81 17.77; 4.26 9.24 17.45; 1.13 10.12 17.49; 4.12 8.84 6.26; 4.96 10.71 6.00; 2.38 9.60 6.88; 3.33 0.18 7.04; 0.77 10.33 7.88; 3.41 9.14 8.79; 2.76 0.44 9.74; 1.71 9.90 9.80; 4.37 8.72 10.68; 5.02 10.68 10.75; 2.64 9.50 11.68; 2.06 0.77 12.57; 4.64 10.85 13.47; 3.61 9.07 13.63; 3.03 0.43 14.52; 1.89 9.79 14.59; 4.40 8.57 15.44; 3.67 11.28 16.40; 2.44 5.09 6.26; 3.28 6.96 6.00; 0.70 5.85 6.88; 1.65 7.68 7.04; 4.12 6.58 7.88; 1.73 5.39 8.79; 1.07 7.94 9.74; 0.00 6.17 9.72; 2.67 4.97 10.68; 3.32 6.94 10.68; 0.89 5.75 11.61; 0.24 8.32 12.58; 2.89 7.16 13.36; 1.91 5.33 13.30; 1.15 7.81 14.46; 0.20 5.92 14.41; 2.85 5.00 15.04; 2.12 7.13 16.13; 0.76 1.34 6.26; 1.61 3.21 6.00; 4.06 2.10 6.88; 5.01 3.93 7.04; 2.44 2.83 7.88; 0.05 1.64 8.79; 4.41 4.19 9.70; 3.39 2.40 9.78; 1.05 1.21 10.73; 1.64 3.17 10.68; 4.32 1.98 11.68; 3.71 4.50 12.46; 1.08 3.44 13.36; 0.32 1.53 13.49; 4.52 4.24 15.76; 3.75 2.45 14.50; 1.23 1.20 15.31; 1.22 3.49 16.28"}, "notes_on_the_results": {"warnings": ["The electrode's bonds have changed by 0.17 Å rms since it was joined, so it may no longer have the named structure."]}, "run_times": ["structure search with the learned potential PET-MAD and D3 (174 atoms): 638 s on 16 vCPUs (AMD EPYC).", "r²SCAN+rVV10 relaxation of the stack in our DFT code (174 atoms): 1,169 s on 32 vCPUs (AMD EPYC).", "r²SCAN+rVV10 gating of the stack with frozen ions in our DFT code (174 atoms): 980 s on 32 vCPUs (AMD EPYC).", "r²SCAN+rVV10 gating of the stack with relaxed ions in our DFT code (174 atoms): 3,732 s on 60 vCPUs (Intel Xeon).", "r²SCAN+rVV10 dielectric response of the bulk crystal in our DFT code (24 atoms): 160 s on 16 vCPUs (AMD EPYC)."]}